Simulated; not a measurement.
{"formula": "C8H7F3O", "space_group": "P2_12_12_1", "property": "effective masses", "method": {"name": "r²SCAN+rVV10 without spin–orbit coupling or phonons, as the bare bands' conductivity masses, averaged over each edge's carriers at 300 K", "program": "The DFT code and BoltzTraP2 26.3.1"}, "notes": ["A carrier's mass is the harmonic mean over directions.", "The distance to the next band is the least at one k-point, among the states within 0.1 eV of the edge.", "Values are capped at 50 mₑ. A heavier mass is only rough, and the interpolation's noise can make it far too light.", "Coordinates of k are in the reciprocal axes of the conventional cell.", "The remaining notes are on the crystal's structure and ground state.", "In a crystal of molecules, the gap in r²SCAN+rVV10 was typically 35 to 45% narrower than by G₀W₀ in our tests."], "caution": "Some of these results are doubtful; see the notes after them.", "structure": {"cell": {"a": 4.7, "b": 9.689, "c": 16.3}, "sites": [["C", "4a", 0.037, 0.1285, 0.4021], ["C", "4a", 0.0505, 0.5717, 0.2454], ["C", "4a", 0.0267, 0.2297, 0.758], ["C", "4a", 0.0637, 0.4972, 0.0546], ["C", "4a", 0.1198, 0.652, 0.1773], ["C", "4a", 0.0935, 0.3113, 0.8255], ["C", "4a", 0.1935, 0.5897, 0.3192], ["C", "4a", 0.1696, 0.2474, 0.684], ["H", "4a", -0.0187, 0.2962, 0.8828], ["H", "4a", 0.1375, 0.6517, 0.737], ["H", "4a", 0.1178, 0.9955, 0.259], ["H", "4a", 0.1358, 0.5271, 0.3718], ["H", "4a", 0.1205, 0.1812, 0.6323], ["H", "4a", 0.1737, 0.2493, 0.4899], ["H", "4a", 0.2634, 0.1126, 0.3892], ["O", "4a", 0.001, 0.7399, 0.0429], ["F", "4a", 0.0196, 0.3836, 0.0996], ["F", "4a", 0.0752, 0.9807, 0.517], ["F", "4a", 0.156, 0.4979, 0.5367]], "relaxed_in": "r²SCAN+rVV10", "starting_structure": "a measured one from the Crystallography Open Database"}, "values": {"electron_mass_mₑ": 2.8, "electron_masses_by_direction_mₑ": {"along a": 1.5, "along b": 3.5, "along c": 10}, "electron_density_of_states_mass_mₑ": 3.0, "effective_density_of_conduction_states_at_300_K_per_cm3": 1.3e+20, "conduction_bottom_at": "Γ", "distance_to_the_next_conduction_band_eV": 0.0, "hole_mass_mₑ": 3.1, "hole_masses_by_direction_mₑ": {"along a": 1.1, "along b": "over 50", "along c": "over 50"}, "hole_density_of_states_mass_mₑ": 10, "effective_density_of_valence_states_at_300_K_per_cm3": 8.3e+20, "valence_top_at": "zone-boundary point k = (0.5, 0.5, 0)", "distance_to_the_next_valence_band_eV": 0.0}, "ground_state": {"method": "r²SCAN+rVV10", "program": "dft", "energy_above_hull_meV_per_atom": 229, "magnetic_order": "none"}, "notes_on_the_results": {"notes": ["Holes, whose edge lies at the zone-boundary point k = (0.5, 0.5, 0): 1.05 mₑ along a, 57 along b and 510 along c, with a harmonic mean of 3.09. Their density-of-states mass, with all bands and valleys, is 10.3 mₑ. Two bands meet at the edge, to within 5 meV."], "on_the_method": {"known_error": "We have no test on crystals of molecules or on bands as narrow as its holes', whose masses depend strongly on the functional, and whose real carriers often hop as small polarons."}}, "run_times": {"this_property": ["r²SCAN+rVV10 single point with band energies, 6 runs (76 atoms, 16 k-points): from 27 s (bands at 22 k-points) to 6.8 min (bands at 320 k-points) on 16 vCPUs (Intel Xeon), summing to 19 min.", "BoltzTraP2, band interpolation and Boltzmann transport (76 atoms, 11 bands, 342 irreducible k-points): 3 s on 4 vCPUs (Intel Xeon).", "Together these used 5.1 vCPU-hours."]}}